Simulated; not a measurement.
{"formula": "Zr2Rh5Ge", "space_group": "Pbam", "property": "Bader charges", "method": {"name": "r²SCAN, with Bader's analysis of the density", "program": "our DFT code", "known_error": "In our tests on over 100 crystals, our DFT code's and VASP's mean charges of an element differed by 0.01 e in the median, and by about 0.3 e at most, in perchlorates, where our DFT code's match a calculation with all the electrons."}, "notes": ["A Bader charge is not an oxidation state: in a salt it's usually smaller, and in an alloy it also counts how the atoms share the space.", "Our own script averages the atoms' charges, and gives any maximum of the density on a bond between two like atoms of a non-metal or metalloid to those atoms.", "Electrons between the atoms, as in an electride, count as an atom's unless the density has a maximum there."], "values": {"mean_charges_e": {"Zr": 1.75, "Rh": -0.73, "Ge": 0.13}, "mean_basin_volumes_Å3": {"Zr": 11.8, "Rh": 16.9, "Ge": 13.9}}, "structure": {"cell": {"a": 5.556, "b": 10.906, "c": 4.028}, "sites": [["Zr", "4g", 0.1839, 0.1402, 0], ["Rh", "2b", 0, 0, 0.5], ["Rh", "4g", 0.1907, 0.3927, 0], ["Rh", "4h", 0.0626, 0.7448, 0.5], ["Ge", "2d", 0, 0.5, 0.5]], "relaxed_in": "r²SCAN", "starting_structure": "a calculated one from the Alexandria database"}, "ground_state": {"method": "r²SCAN", "program": "our DFT code", "energy_above_hull_meV_per_atom": 0, "magnetic_order": "none"}, "run_times": {"this_property": ["Our DFT code, r²SCAN single point with Bader charges (16 atoms, 378 k-points): 21 s on 16 vCPUs (AMD EPYC)."]}}